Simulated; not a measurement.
{"formula": "Y2ZnSn", "space_group": "P2_1/m", "property": "plasma frequency and Fermi velocity", "method": {"name": "r²SCAN", "program": "The DFT code and BoltzTraP2 26.3.1", "known_error": "In our tests on 28 metals, its plasma frequencies missed the measured ones by 13% in the median and were mostly too high, most of all in the magnets Fe and FeSn, at 1.7 and 2.6 times the measured."}, "notes": ["BoltzTraP2 interpolated the bands from 270 irreducible k-points. The sums over the Fermi surface are at 300 K, without spin–orbit coupling. The plasma frequency is Drude's, unscreened. All electrons are taken to have one mean free path λ, which isn't calculated. Correlations that make electrons heavier are left out.", "These are the figures of the magnetic order that is given, and can change much with that order."], "caution": "The crystal's structure or ground state is in some doubt; see the notes after the results.", "values": {"plasma_frequency_eV": 2.78, "rms_fermi_velocity_1e5_m_per_s": 3.39, "resistivity_times_mean_free_path_1e-16_ohm_m2": 22.9, "lowest_plasma_frequency_eV": 2.34, "highest_plasma_frequency_eV": 2.99, "resistivity_times_mean_free_path_along_best_axis_1e-16_ohm_m2": 20.1, "resistivity_times_mean_free_path_along_worst_axis_1e-16_ohm_m2": 29.8, "spin_polarisation_of_current_percent": 23}, "structure": {"cell": {"a": 6.01, "b": 4.24, "c": 8.574, "beta": 109.29}, "sites": [["Y", "2e", 0.2003, 0.25, 0.4233], ["Y", "2e", 0.7253, 0.25, 0.9356], ["Zn", "2e", 0.1333, 0.25, 0.7892], ["Sn", "2e", 0.6316, 0.25, 0.2876]], "relaxed_in": "r²SCAN", "starting_structure": "a calculated one from the Alexandria database"}, "ground_state": {"method": "r²SCAN", "program": "dft", "energy_above_hull_meV_per_atom": 66, "magnetic_order": "ferromagnetic", "kind_of_order_is_decided_in_this_method": false}, "notes_on_the_results": {"notes": ["The plasma frequency is 2.99 eV at 20° from [101], 2.97 along b and 2.34 along [10−1], with a root mean square of 2.78.", "The resistivity times λ is 20.1 × 10⁻¹⁶ Ω m² along b, 20.9 at 20° from the normal to the bc plane and 29.8 at 8° from [10−1], with a harmonic mean of 22.9.", "The mean plasma frequency is 2.18 eV for the majority spin and 1.73 eV for the minority spin, which add in squares. In these sums the two spins have 0.40 and 0.27 states per eV and atom, with root-mean-square velocities of 3.44 and 3.32 × 10⁵ m/s. With one relaxation time, the current's spin polarisation is 23%, in favour of the majority spin.", "The remaining notes are on the crystal's structure and ground state.", "The magnetic order is undecided, since a rougher run with opposed spins, which are slight within the atomic spheres, ended near or below parallel spins and wasn't followed up. DFT often gives a metal weak moments that the real one lacks, so this one's may not be real."]}, "run_times": {"this_property": ["r²SCAN single point with band energies, 3 runs (8 atoms, 420 k-points, spin-polarised): from 30 s (bands at 104 k-points) to 38 s (bands at 320 k-points) on 16 vCPUs (AMD EPYC), summing to 1.7 min.", "BoltzTraP2, band interpolation and Boltzmann transport, 2 runs (8 atoms, 14 bands): 3 s (104 irreducible k-points) and 4 s (270 irreducible k-points) on 4 vCPUs (AMD EPYC).", "Together these used 28 vCPU-minutes."]}}